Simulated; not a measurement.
{"formula": "SrCaAuBi", "space_group": "F-43m", "property": "surface energy and band edges", "of": {"face": "(3 3 1)", "terminations": ["Au, with Sr at 0.44 Å beneath it as cut", "Ca, with Bi at 0.44 Å beneath it as cut"]}, "method": {"name": "r²SCAN+rVV10 on a slab", "program": "dft"}, "notes": ["The cut breaks 7.7 Ca–Au (3.35 Å), 4.6 Ca–Bi (3.35 Å), 4.6 Sr–Au (3.35 Å) and 4.6 Sr–Bi (3.35 Å) bonds per nm², besides 10.8 Sr–Ca (3.86 Å) contacts, for the two new faces together.", "The slab's two sides differ, so its energy and stress are their means, and any pair of numbers is in the order of the terminations.", "The slab is bare and stoichiometric. A learned potential (PET-OMat) chose its cut.", "The values leave out spin–orbit coupling.", "The remaining notes are on the crystal's structure and ground state.", "The ground state's two gaps alone don't show whether spin–orbit coupling has inverted the bands.", "Without spin–orbit coupling, the gap in r²SCAN+rVV10 of a compound of Pb, Bi or Po can be far wider than the real one, as it is in PbTe and Bi₂Te₃.", "With spin–orbit coupling a gap in r²SCAN+rVV10 is usually too narrow, unless the bands are inverted, so it needn't be nearer the real one than the gap without."], "caution": "Some of these results are doubtful; see the notes after them.", "structure": {"cell": {"a": 7.726}, "sites": [["Sr", "4a", 0, 0, 0], ["Ca", "4b", 0.5, 0.5, 0.5], ["Au", "4c", 0.25, 0.25, 0.25], ["Bi", "4d", 0.75, 0.75, 0.75]], "relaxed_in": "r²SCAN+rVV10", "starting_structure": "a calculated one from the Alexandria database", "slab": {"atoms": 40, "thickness_A": 17.7, "surface_cell": {"a": 5.46, "b": 12.22, "gamma": 77.1}}}, "values": {"mean_surface_energy_J_per_m2": null, "ionisation_energy_eV": null, "electron_affinity_eV": null}, "ground_state": {"method": "r²SCAN+rVV10", "program": "dft", "energy_above_hull_meV_per_atom": 54, "magnetic_order": "none"}, "notes_on_the_results": {"notes": ["As cut, the slab seems to have an electric field inside, from a polar cut or from charge that passes between its sides, and it wasn't relaxed. Another termination of this face needn't have one. Such a field tilts a slab's levels, and makes its energy depend on its thickness. So its figures are unreliable, and none is given as a value."], "on_the_method": {"known_error": "None applies, since it gives no value."}}, "run_times": {"this_property": ["The learned potential PET-OMat, first guess at the structure, which DFT may not use (4 atoms): 9 s on 4 vCPUs (AMD EPYC).", "The learned potential PET-OMat, screening and relaxations of candidate slabs, 3 runs (at most 128 atoms): from 33 s (1 face) to 79 s (9 faces) on 16 vCPUs (AMD EPYC), summing to 2.8 min.", "r²SCAN+rVV10 relaxation in a fixed cell, 6 runs (cell with vacuum): from 18 s (24 atoms, 15 k-points, 4 steps) to 2.2 min (80 atoms, 6 k-points, 5 steps) on 16 vCPUs (AMD EPYC), summing to 5.2 min.", "r²SCAN+rVV10 single point, 13 runs: from 8 s (20 atoms, 36 k-points, cell with vacuum) to 3.1 min (80 atoms, 9 k-points, cell with vacuum) on 16 vCPUs (AMD EPYC), summing to 9.8 min.", "r²SCAN+rVV10 single point, 7 runs: from 11 s (4 atoms, 288 k-points) to 35 s (4 atoms, 1,500 k-points) on 4 vCPUs (AMD EPYC), summing to 2.5 min.", "r²SCAN+rVV10 single point with band energies, 3 runs (cell with vacuum): from 85 s (32 atoms, 24 k-points, bands at 22 k-points) to 5.4 min (80 atoms, 9 k-points, bands at 14 k-points) on 16 vCPUs, summing to 8.4 min.", "r²SCAN+rVV10 single point with band energies, 2 runs (4 atoms, bands at 1 k-point): 5 s (5×5×5 k-mesh) and 5 s (6×6×6 k-mesh) on 4 vCPUs (AMD EPYC).", "HSE06 single point with band energies (4 atoms, 5×5×5 k-mesh, bands at 3 k-points): 21 s on 16 vCPUs (AMD EPYC).", "HSE06 single point, 3 runs (cell with vacuum): from 54 s (24 atoms, 6 k-points) to 3.2 min (56 atoms, 4 k-points) on 16 vCPUs (AMD EPYC), summing to 5.0 min.", "Together these used 8.6 vCPU-hours.", "These runs were for 5 cuts of its faces together."]}}